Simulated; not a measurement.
{"formula": "KYPaS4", "space_group": "Imma", "property": "magnetic ground state among collinear orders", "method": {"name": "r²SCAN+rVV10", "program": "dft", "known_error": "On compounds of Ce, Yb and the actinides in our tests, it told rightly whether a magnet has a net moment or is an antiferromagnet in 29 of 41, and gave moments to 30 of 43 that have no magnetic order. Its competing phases and elements may have used any of our builds. Put on one zero, their energies agreed within 0.13 meV per atom in nine of ten, but about one magnetic run in fifty ended in another state."}, "notes": ["The moments are spins alone, and a site's is that within a sphere whose radius is about 0.4 of its atom's shortest bond.", "The values with spin–orbit coupling rest on a further run, with no atom moved and the spins started along c. All the others leave it out.", "Few compounds of Pa have been made, so a missing competing phase is likelier than usual.", "A partly filled 5f shell has several states in r²SCAN, and a calculation can end in one that is up to 0.1 eV per atom above the lowest, with another gap and another ranking of the magnetic orders.", "The moments on protactinium are the spins alone, without the orbital moment, which opposes the spin and is usually as large or larger. The real moments on protactinium, and their order, may be quite different, or they may vanish.", "r²SCAN puts the filled 5f levels of protactinium too high and the empty ones too low, so the real gap may be much wider than r²SCAN's.", "The ground state's two gaps alone don't show whether spin–orbit coupling has inverted the bands.", "With spin–orbit coupling a gap in r²SCAN+rVV10 is usually too narrow, unless the bands are inverted, so it needn't be nearer the real one than the gap without."], "caution": "Some of these results are doubtful; see the notes after them.", "structure": {"cell": {"a": 8.277, "b": 8.529, "c": 11.692}, "sites": [["K", "4e", 0, 0.25, 0.6339], ["Y", "4c", 0.25, 0.25, 0.25], ["Pa", "4a", 0, 0, 0], ["S", "8h", 0, 0.0391, 0.2317], ["S", "8i", 0.2124, 0.25, 0.0142]], "relaxed_in": "r²SCAN+rVV10", "starting_structure": "a calculated one from the Alexandria database"}, "values": {"magnetic_order": "ferromagnetic", "kind_of_order_is_decided_in_this_method": false, "net_moment_μB_per_formula_unit": 1.0, "magnetisation_T": 0.056, "site_moments_μB": {"Pa": 0.93}, "with_spin_orbit": {"sizes_of_spin_moments_μB": {"Pa": 0.85}, "net_spin_moment_μB_per_formula_unit": 0.93}, "without_it_on_the_same_k_points": {"sizes_of_spin_moments_μB": {"Pa": 0.93}, "net_spin_moment_μB_per_formula_unit": 1.0}, "list_of_orders": [{"order": "parallel spins", "energy_meV_per_magnetic_atom": 0}, {"order": "spins opposed in none of the Pa–Pa pairs at 4.26 Å and half at 7.16 Å", "energy_meV_per_magnetic_atom": 0.3}, {"order": "spins opposed in all of the Pa–Pa pairs at 4.26 Å and none at 7.16 Å", "energy_meV_per_magnetic_atom": 0.4}, {"order": "spins opposed in none of the Pa–Pa pairs at 4.26 Å and all at 7.16 Å", "energy_meV_per_magnetic_atom": 0.5}]}, "ground_state": {"method": "r²SCAN+rVV10", "program": "dft", "energy_above_hull_meV_per_atom": 111}, "notes_on_the_results": {"notes": ["By their coarse meshes of k-points, the list's energies can be several meV off.", "The lowest orders that were compared lie within 1 meV per magnetic atom of each other, so in this method the crystal would order only below about 10 K, if at all, unless other pairs of spins couple more strongly.", "The magnetic order is undecided, since the lowest states are too close to rank with confidence. One of them has opposed spins and no net moment, and the values are for another.", "This is the lowest state found from eight collinear starts. The list's distances and energies, per Pa, are from rougher runs with fewer k-points, on the structure relaxed from parallel spins. With the full k-points, and relaxed only where that promised a gain, the best other state lies 0.3 meV per Pa higher. The gap depends on the order: in r²SCAN+rVV10 and on the same k-points, another state, with opposed spins and no net moment, has a gap that is 0.09 eV wider. In the rougher runs, an opposed order at +0.4 meV per Pa has a gap in r²SCAN+rVV10 that is 0.16 eV wider than parallel spins'. The list leaves out further states, from +0.5 up."]}}